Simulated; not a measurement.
{"formula": "LiBaF3", "space_group": "Pm-3m", "property": "elastic stiffness", "method": {"name": "r²SCAN, from the stresses under strains of about 1% with the atoms relaxed, at 0 K", "program": "our DFT code", "known_error": "In our tests of r²SCAN on semiconductors and insulators without moments, the bulk modulus was typically 6% from the measured one (167 crystals), and the shear modulus 4%, mostly too high (57)."}, "notes": ["The constants are the independent ones, in Voigt's notation.", "The first three moduli are a polycrystal's, as Hill's means of Reuss's and Voigt's bounds, and they give the sound speeds and the Debye temperature. The hydrostatic bulk modulus is a single crystal's, in the limit of zero pressure. The minimum conductivity is Cahill's estimate of what vibrations alone would carry in the same solid fully disordered, at high temperature, and isn't the crystal's.", "An elastically stable crystal can still have unstable vibrations.", "The remaining notes are on the crystal's structure and ground state.", "The gap of a halide in r²SCAN is typically 25 to 35% too narrow, by our tests."], "values": {"bulk_modulus_GPa": 80.1, "shear_modulus_GPa": 49.2, "young_modulus_GPa": 123, "poisson_ratio": 0.24, "elastically_stable": true, "elastic_constants_GPa": {"C11": 141, "C12": 49.8, "C44": 51.9}, "density_g_per_cm3": 5.29, "hydrostatic_bulk_modulus_GPa": 80.1, "bulk_modulus_bounds_GPa": [80.1, 80.1], "shear_modulus_bounds_GPa": [49.1, 49.3], "universal_anisotropy_index": 0.02, "bulk_over_shear_modulus": 1.63, "young_moduli_along_x_y_z_GPa": [115, 115, 115], "linear_compressibilities_along_x_y_z_per_TPa": [4.16, 4.16, 4.16], "longitudinal_sound_speed_km_per_s": 5.25, "transverse_sound_speed_km_per_s": 3.05, "mean_sound_speed_km_per_s": 3.38, "debye_temperature_K": 433, "minimum_lattice_thermal_conductivity_W_per_m_K": 1.2}, "measured": ["The measured bulk modulus is 75.9 GPa, from high-pressure structural measurements (quoted by Vaitheeswaran et al., Journal of Physics: Condensed Matter, 2016).", "The measured isotropic shear modulus is 45.9 GPa, at room temperature (quoted by Vaitheeswaran et al., Journal of Physics: Condensed Matter, 2016).", "The measured elastic constants are C₁₁ = 130 GPa, C₁₂ = 46.5 GPa and C₄₄ = 48.7 GPa, at room temperature (quoted by Vaitheeswaran et al., Journal of Physics: Condensed Matter, 2016).", "Crystals usually soften as they warm, so a modulus that is measured at room temperature tends to lie below the true one at 0 K.", "Measured: Debye temperature 417.9 K (cubic, 293 K, from elastic constants, from room-temperature elastic constants, Hill average, ultrasonic pulse).", "Measured: Debye temperature 417.9 K (single crystal, 293 K, from elastic constants, from Hill average velocities, ultrasonic pulse).", "Measured: Poisson's ratio 0.244 (cubic, 293 K, Hill average of single-crystal elastic constants, ultrasonic pulse).", "Measured: Poisson's ratio 0.244 (single crystal, 293 K, Hill average of single-crystal constants, ultrasonic pulse).", "Measured: bulk modulus 74.24 GPa (single crystal, 293 K, adiabatic, ultrasonic pulse).", "Measured: bulk modulus 74.24 GPa (cubic, 293 K, adiabatic, from single-crystal elastic constants, ultrasonic pulse).", "Measured: density 5.24 g/cm³ (single crystal).", "Measured: density 5.237 g/cm³ (cubic, 293 K, X-ray density).", "Measured: density 5.2 g/cm³.", "Measured: longitudinal speed of sound 5.082 km/s (cubic, 293 K, Hill average of single-crystal elastic constants, ultrasonic pulse).", "Measured: longitudinal speed of sound 5.082 km/s (single crystal, 293 K, Hill average of single-crystal constants, ultrasonic pulse).", "Measured: shear modulus 45.78 GPa (cubic, 293 K, Hill average of single-crystal elastic constants, ultrasonic pulse).", "Measured: transverse speed of sound 2.956 km/s (cubic, 293 K, Hill average of single-crystal elastic constants, ultrasonic pulse).", "Measured: transverse speed of sound 2.956 km/s (single crystal, 293 K, Hill average of single-crystal constants, ultrasonic pulse)."], "structure": {"cell": {"a": 3.982}, "sites": [["Li", "1a", 0, 0, 0], ["Ba", "1b", 0.5, 0.5, 0.5], ["F", "3d", 0.5, 0, 0]], "relaxed_in": "r²SCAN", "starting_structure": "a calculated one from the Materials Project"}, "ground_state": {"method": "r²SCAN", "program": "our DFT code", "energy_above_hull_meV_per_atom": 0, "magnetic_order": "none"}, "repeats": [{"of": "small strains", "report": ["VASP relaxed and strained the crystal again, in r²SCAN.", "Elastic constants in GPa (atoms relaxed under strains of about 1%): C₁₁ = 145, C₁₂ = 50.3, C₄₄ = 52.7.", "A polycrystal, by Hill's mean: bulk modulus 81.9 GPa, shear modulus 50.5 GPa, Young's modulus 126 GPa, Poisson's ratio 0.24.", "In our tests in r²SCAN, its moduli then differed from our DFT code's by 3 to 7%."], "run_times": {"this_calculation": ["The learned potential PET-OMat, finite-difference Hessian to precondition DFT's relaxation, 3 runs (5 atoms): 1 to 10 s each on 4 vCPUs (AMD EPYC), summing to 12 s."]}}], "run_times": {"this_property": ["Our DFT code, r²SCAN relaxation in a fixed cell for the elastic constants, 2 runs (5 atoms, 250 k-points, 1 step): 7 s each on 4 vCPUs (AMD EPYC)."]}}